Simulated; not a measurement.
{"formula": "Ca6Al2N", "space_group": "I4/mmm", "property": "magnetic moments under pressure", "method": {"name": "r²SCAN, from cells of slightly less and more volume with the shape and atoms relaxed, at 0 K", "program": "dft", "known_error": "In our tests of r²SCAN on three strongly magnetic metals, the net moment's fall with pressure was within 12% of the measured one in two of them, but three times too small in YFe₂, and in 29 crystals whose d ln m/d ln V was 1 or more, another meta-GGA found no magnetic order in half, and typically differed by a factor of two in the rest."}, "notes": ["The remaining notes are on the crystal's structure and ground state.", "r²SCAN can give a metal moments that are too large, or that the real one lacks, and can choose the wrong order."], "caution": "Some of these results are doubtful; see the notes after them.", "values": {"log_moment_slope_with_log_volume": 0.86, "hydrostatic_bulk_modulus_GPa": 35.2}, "structure": {"cell": {"a": 6.997, "c": 10.059}, "sites": [["Ca", "4e", 0, 0, 0.2364], ["Ca", "8h", 0.2389, 0.2389, 0], ["Al", "4d", 0, 0.5, 0.25], ["N", "2a", 0, 0, 0]], "relaxed_in": "r²SCAN", "starting_structure": "a calculated one from the Alexandria database"}, "ground_state": {"method": "r²SCAN", "program": "dft", "energy_above_hull_meV_per_atom": 6, "magnetic_order": "ferromagnetic", "kind_of_order_is_decided_in_this_method": false}, "notes_on_the_results": {"notes": ["With 2% less and more volume (steps of 0.02 in ln V), and the shape and atoms relaxed, in the same magnetic order, the pressure changes by +0.73 and −0.68 GPa, which is a bulk modulus of 35.2 GPa. Each 1% of volume changes a by 0.36% and c by 0.29%.", "The integral of the spin density's size, which is 0.19 μB per atom, changes by −1.58% when squeezed and by +1.88% when stretched, so d ln m/d ln V is 0.86. The net moment changes by −0.025 and +0.030 μB per formula unit.", "Its elastic constants didn't settle whether the structure is mechanically stable, and these results are for it with its symmetry kept."]}, "run_times": {"this_property": ["r²SCAN relaxation in a fixed cell, 7 runs (9 atoms, 7×7×7 k-mesh, spin-polarised): from 14 s (1 step) to 25 s (3 steps) on 16 vCPUs (AMD EPYC), summing to 2.0 min."]}}